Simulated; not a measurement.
{"formula": "InV2O6", "space_group": "C2", "property": "surface energy and band edges", "of": {"face": "(0 2 1)", "terminations": ["O, with O at 0.26 Å and V at 0.62 Å beneath it as cut", "O, with O at 0.37 Å and V at 0.56 Å beneath it as cut"]}, "method": {"name": "r²SCAN+U (U = 1 eV on V) on a slab", "program": "dft"}, "notes": ["The cut breaks 6.5 In–O (2.16 to 2.17 Å) and 6.5 V–O (1.80 to 1.97 Å) bonds per nm², for the two new faces together.", "The slab's two sides differ, so its energy and stress are their means, and any pair of numbers is in the order of the terminations.", "In the slab, the orbitals that have a U started from the crystal's own filling. The free atoms were slightly shaken. The outer ions' other fillings weren't searched, and one may lie lower.", "The slab is bare and stoichiometric. A learned potential (PET-OMat) chose its cut and starting positions, from which r²SCAN+U relaxed it, with its middle held.", "The remaining notes are on the crystal's structure and ground state.", "r²SCAN+U can choose the wrong magnetic order, or give one to a crystal that really has none.", "A U can give moments to a compound with one d electron that really has none, as it does the metal SrVO₃, and VO₂, whose ions really pair.", "With a U, an order of the d orbitals can distort a crystal far more than it really does."], "caution": "Some of these results are doubtful; see the notes after them.", "structure": {"cell": {"a": 4.894, "b": 8.614, "c": 4.609, "beta": 91.53}, "sites": [["In", "2a", 0, 0, 0], ["V", "2b", 0, 0.3445, 0.5], ["V", "2b", 0, 0.6643, 0.5], ["O", "4c", 0.1394, 0.4908, 0.2685], ["O", "4c", 0.1798, 0.1744, 0.2826], ["O", "4c", 0.1848, 0.8215, 0.2751]], "relaxed_in": "r²SCAN+U (U = 1 eV on V)", "starting_structure": "a calculated one from the Alexandria database", "slab": {"atoms": 36, "thickness_A": 12.6, "surface_cell": {"a": 4.89, "b": 6.72, "gamma": 110.2}}}, "values": {"mean_surface_energy_J_per_m2": null, "ionisation_energy_eV": null, "electron_affinity_eV": null}, "ground_state": {"method": "r²SCAN+U", "program": "dft", "energy_above_hull_meV_per_atom": 57, "magnetic_order": "ferromagnetic"}, "notes_on_the_results": {"notes": ["Those differ slightly, which adds to the error of any difference between the runs, and can by itself fail a check.", "The slab, or the cell that it's set against, may not have kept the crystal's state of spins and orbitals, since the slab has under a quarter of that cell's gap. So its figures are unreliable, and none is given as a value.", "The remaining notes are on the crystal's structure and ground state.", "The crystal's relaxation began in space group P-31m with 9 atoms in the primitive cell, and didn't keep that symmetry."], "on_the_method": {"known_error": "None applies, since it gives no value."}}, "run_times": {"this_property": ["The learned potential PET-OMat, first guess at the structure, which DFT may not use (9 atoms): 9 s on 4 vCPUs (AMD EPYC).", "The learned potential PET-OMat, screening and relaxations of candidate slabs, 4 runs (at most 96 atoms): from 1.8 min (1 face) to 14 min (14 faces) on 16 vCPUs (AMD EPYC), summing to 21 min.", "r²SCAN+U single point (54 atoms, 30 k-points, spin-polarised, cell with vacuum): 9.3 min on 16 vCPUs (AMD EPYC).", "r²SCAN+U single point, 2 runs (9 atoms, spin-polarised): 57 s (336 k-points) and 59 s (330 k-points) on 4 vCPUs (AMD EPYC).", "r²SCAN+U single point, 9 runs (spin-polarised): from 18 s (27 atoms, 16 k-points, cell with vacuum) to 14 min (54 atoms, 108 k-points, cell with vacuum) on 16 vCPUs (AMD EPYC), summing to 25 min.", "r²SCAN+U relaxation in a fixed cell, 7 runs (spin-polarised): from 52 s (9 atoms, 330 k-points, 10 steps) to 4.9 min (36 atoms, 48 k-points, cell with vacuum, 6 steps) on 16 vCPUs (AMD EPYC), summing to 16 min.", "r²SCAN+U relaxation in a fixed cell (54 atoms, 15 k-points, spin-polarised, cell with vacuum, 13 steps): 31 min on 16 vCPUs (AMD EPYC).", "r²SCAN+U single point with band energies (45 atoms, 42 k-points, bands at 38 k-points, spin-polarised, cell with vacuum): 2.9 min on 16 vCPUs (AMD EPYC).", "r²SCAN+U single point with band energies, 2 runs (9 atoms, bands at 1 k-point, spin-polarised): 13 s (80 k-points) and 26 s (216 k-points) on 4 vCPUs (AMD EPYC).", "HSE06 single point with band energies (9 atoms, 80 k-points, bands at 8 k-points, spin-polarised): 31 s on 16 vCPUs (AMD EPYC).", "HSE06 single point (27 atoms, 16 k-points, spin-polarised, cell with vacuum): 14 min on 16 vCPUs (AMD EPYC).", "Together these used 32 vCPU-hours.", "These runs were for 3 cuts of its faces together."]}}